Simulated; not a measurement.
{"material": "amorphous Zr₆₅Hf₂₂Al₁₃ oxide", "family": "optical oxide films and glasses", "design": {"base": "Zr", "second": "Hf", "second_percent": 22, "third": "Al", "third_percent": 13, "fourth": null, "fourth_percent": 0}, "nominal_atomic_percent": {"Al": 4.43, "Hf": 7.5, "O": 65.93, "Zr": 22.15}, "method": "One cell of this glass, which learned potentials quenched from the melt and DFT then relaxed. One cell's values scatter about the glass's. Springs kept the hot anions from pairing. So fast a quench leaves more disorder than a real glass has, and the composition may really crystallise or unmix. VASP then calculated the cells in r²SCAN+rVV10 at one k-point, without spin. A cell counts as relaxed if no force is over 0.15 eV/Å. A learned potential proposes how the ions follow a strain or a field, and directions in which it slides are pinned. That can leave one cell's modulus a fifth too high. The moduli are Voigt's averages, an upper bound. Neighbours are counted within 1.32 times the cation's usual distance to its three nearest anions, and their means are over the cations. The mean bond length averages each kind of bond's median. The formation energy is from the elements' crystals and molecules, whose runs had their own cutoff and k-meshes, with no correction. The electrons' responses are plain r²SCAN's. The spectrum is of independent electrons on a finer mesh, with the empty bands raised by HSE06's shift. Tauc's line is fitted where α is 30,000 to 200,000 per cm, and no gap is given where it ends well below the cells' lowest transitions. The index is at 633 nm, from ε∞ in a finite field, with that spectrum's dispersion.", "check_against_measurements": {"summary": "Against measurements on dense films and bulk glasses of oxides and oxynitrides, this method's mean error, and its root-mean-square error in a change, were: density 1% low and 5% (45 cases); Young's modulus 18% low and 21% (29 cases); index 1% high and 3% (34 cases); dielectric constant κ 3% low and 37% (76 cases); Tauc gap 13% low and 23% (31 cases, and 1 with no value). Over amorphous materials of all sorts, they were 1% high and 2% for 50 bond lengths, and 1% high and 13% for 53 coordination numbers. No formation energy or thermal conductivity was compared.", "properties": {"density": {"bar": "met", "least_change_taken_as_resolved": "12%"}, "Young's modulus": {"bar": "missed, with an error in a change of 21% (23% among films), against a bar of 11% and 64% for predicting no change", "least_change_taken_as_resolved": "26%"}, "refractive index": {"bar": "missed, with an error in a change of 4.1% among films, against a bar of 3.5% and 19% for predicting no change", "least_change_taken_as_resolved": "7%"}, "dielectric constant κ": {"bar": "missed, with an error in a change of 37% (45% among films), against a bar of 15% and 90% for predicting no change", "least_change_taken_as_resolved": "57%"}, "Tauc gap": {"bar": "missed, with an error in a change of 23%, against a bar of 9% and 39% for predicting no change", "least_change_taken_as_resolved": "26%"}, "mean bond length": {"bar": "missed, with an error in a change of 2.7% among films, against a bar of 2% and 22% for predicting no change", "least_change_taken_as_resolved": "4%"}, "mean coordination number": {"bar": "missed, with an error in a change of 13% (15% among films), against a bar of 10% and 69% for predicting no change", "least_change_taken_as_resolved": "17%"}}}, "known_limit": "In the comparison with measurements, five of nine films with much La or Zr had a calculated κ of 1.6 to 1.8 times the measured one, though two of LaLuO₃ had a third too little. So a rise in κ that comes from adding either may not be real.", "atoms_in_the_cell": {"Al": 4, "Hf": 8, "O": 66, "Zr": 22}, "density_g_per_cm3": 6.617, "youngs_modulus_gpa": 163.486, "mean_coordination": 6.559, "mean_bond_length_angstrom": 2.109, "formation_energy_ev_per_atom": -3.649, "static_dielectric_constant": 22.755, "refractive_index": 2.181, "tauc_gap_ev": 5.123, "bulk_modulus_gpa": 156.303, "shear_modulus_gpa": 61.661, "electronic_dielectric_constant": 4.6, "hse06_gap_between_levels_at_gamma_ev": 5.053, "failures": [], "structure_from_the_learned_potential": {"cubic_cell_side_angstrom": 10.499, "positions_angstrom": {"Al": [[5.747, 6.717, 2.553], [3.773, 4.568, 3.361], [1.365, 1.013, 5.446], [6.11, 0.705, 6.07]], "Hf": [[10.264, 5.791, 0.276], [8.648, 10.29, 8.832], [9.526, 0.587, 3.148], [8.725, 6.351, 7.904], [6.362, 5.729, 10.237], [8.844, 2.827, 0.603], [3.589, 3.281, 6.321], [6.294, 9.842, 3.494]], "O": [[2.457, 9.256, 7.144], [7.645, 0.899, 3.467], [4.729, 9.041, 8.931], [5.079, 2.0, 7.178], [1.323, 9.817, 2.372], [5.025, 1.007, 9.725], [9.555, 7.777, 4.316], [9.414, 6.691, 1.996], [1.787, 7.39, 4.434], [7.955, 6.546, 5.911], [10.428, 6.839, 9.042], [9.328, 4.23, 9.606], [4.815, 3.364, 2.49], [9.982, 4.906, 6.999], [0.74, 2.096, 9.75], [2.46, 1.414, 1.293], [5.29, 1.025, 4.456], [10.493, 7.517, 6.707], [10.177, 10.052, 7.479], [3.736, 3.35, 10.156], [2.439, 7.42, 9.473], [10.221, 5.094, 4.392], [4.995, 0.725, 1.92], [3.492, 9.212, 1.116], [7.142, 7.891, 2.981], [2.115, 10.256, 9.334], [4.347, 5.859, 10.103], [7.681, 4.218, 4.306], [5.629, 7.616, 0.878], [4.447, 9.002, 3.682], [1.955, 1.834, 3.904], [8.287, 6.58, 10.143], [7.435, 4.333, 7.184], [2.59, 6.737, 6.88], [2.355, 4.164, 2.277], [6.454, 3.714, 9.81], [9.961, 1.296, 1.304], [2.479, 10.154, 4.819], [7.26, 2.118, 5.749], [2.546, 1.52, 6.795], [10.433, 3.99, 1.474], [7.03, 0.322, 7.647], [7.241, 9.145, 9.79], [4.043, 6.171, 2.547], [2.473, 4.521, 4.763], [1.998, 4.23, 7.317], [7.196, 9.584, 5.378], [7.192, 2.745, 1.695], [8.063, 1.534, 9.761], [6.087, 6.131, 4.192], [1.354, 6.875, 1.364], [5.087, 7.406, 6.301], [6.858, 5.571, 1.696], [9.427, 9.262, 2.17], [10.328, 0.012, 4.915], [9.634, 2.528, 3.736], [10.146, 9.405, 10.014], [0.422, 2.621, 5.924], [1.418, 4.792, 9.729], [6.954, 9.87, 1.561], [6.568, 6.542, 8.263], [4.928, 3.936, 4.901], [9.061, 2.342, 7.597], [4.837, 9.932, 6.524], [8.273, 8.426, 7.683], [4.52, 4.718, 7.401]], "Zr": [[6.421, 2.687, 3.697], [0.285, 3.309, 8.173], [3.013, 5.632, 8.56], [5.353, 9.77, 0.302], [0.491, 7.963, 2.888], [3.688, 0.265, 8.047], [1.047, 0.187, 0.443], [3.349, 8.427, 5.527], [1.074, 5.895, 5.858], [8.967, 3.326, 5.694], [8.219, 6.194, 3.844], [6.157, 8.589, 7.605], [0.863, 3.578, 3.554], [3.334, 7.246, 0.812], [6.028, 5.562, 6.12], [2.007, 3.26, 0.517], [8.059, 8.227, 1.088], [5.264, 2.492, 0.67], [0.992, 8.562, 8.391], [3.175, 0.212, 2.967], [7.009, 2.536, 8.106], [9.212, 8.995, 5.896]]}}, "structure_relaxed_by_dft": {"cubic_cell_side_angstrom": 10.489, "positions_angstrom": {"Al": [[5.738, 6.724, 2.555], [3.77, 4.562, 3.357], [1.367, 1.008, 5.447], [6.098, 0.704, 6.06]], "Hf": [[10.252, 5.785, 0.28], [8.645, 10.282, 8.825], [9.532, 0.593, 3.151], [8.725, 6.348, 7.899], [6.357, 5.738, 10.228], [8.837, 2.82, 0.605], [3.582, 3.276, 6.304], [6.297, 9.827, 3.485]], "O": [[2.465, 9.242, 7.137], [7.643, 0.889, 3.447], [4.715, 9.026, 8.93], [5.068, 1.992, 7.162], [1.308, 9.824, 2.389], [5.023, 1.012, 9.706], [9.54, 7.771, 4.307], [9.407, 6.688, 1.992], [1.784, 7.383, 4.437], [7.953, 6.54, 5.912], [10.431, 6.832, 9.033], [9.318, 4.217, 9.611], [4.803, 3.361, 2.478], [9.976, 4.901, 7.004], [0.741, 2.076, 9.737], [2.46, 1.418, 1.296], [5.277, 1.015, 4.447], [10.481, 7.507, 6.696], [10.168, 10.044, 7.477], [3.717, 3.348, 10.13], [2.449, 7.408, 9.459], [10.213, 5.101, 4.384], [4.999, 0.723, 1.919], [3.469, 9.217, 1.118], [7.139, 7.892, 2.973], [2.108, 10.236, 9.323], [4.342, 5.843, 10.104], [7.672, 4.211, 4.29], [5.62, 7.612, 0.877], [4.453, 8.977, 3.681], [1.956, 1.84, 3.909], [8.293, 6.571, 10.127], [7.428, 4.32, 7.17], [2.585, 6.727, 6.882], [2.351, 4.169, 2.273], [6.441, 3.726, 9.798], [9.958, 1.298, 1.308], [2.493, 10.151, 4.824], [7.245, 2.112, 5.73], [2.527, 1.52, 6.802], [10.427, 3.985, 1.476], [7.031, 0.325, 7.635], [7.217, 9.136, 9.763], [4.038, 6.168, 2.546], [2.476, 4.515, 4.761], [2.0, 4.211, 7.308], [7.193, 9.58, 5.367], [7.176, 2.741, 1.681], [8.055, 1.533, 9.754], [6.082, 6.131, 4.187], [1.347, 6.884, 1.35], [5.083, 7.393, 6.307], [6.865, 5.585, 1.696], [9.406, 9.264, 2.191], [10.332, 0.006, 4.918], [9.617, 2.532, 3.732], [10.108, 9.39, 10.031], [0.418, 2.622, 5.918], [1.409, 4.786, 9.72], [6.95, 9.864, 1.544], [6.569, 6.525, 8.259], [4.922, 3.928, 4.884], [9.044, 2.336, 7.593], [4.841, 9.921, 6.524], [8.274, 8.422, 7.682], [4.513, 4.708, 7.382]], "Zr": [[6.416, 2.676, 3.688], [0.288, 3.291, 8.155], [3.014, 5.607, 8.559], [5.34, 9.763, 0.303], [0.491, 7.958, 2.89], [3.679, 0.263, 8.041], [1.051, 0.18, 0.445], [3.362, 8.41, 5.52], [1.072, 5.889, 5.855], [8.95, 3.321, 5.695], [8.208, 6.187, 3.824], [6.156, 8.585, 7.614], [0.858, 3.584, 3.552], [3.33, 7.243, 0.811], [6.026, 5.557, 6.12], [1.991, 3.258, 0.519], [8.063, 8.238, 1.069], [5.252, 2.497, 0.659], [1.004, 8.541, 8.38], [3.181, 0.218, 2.974], [6.987, 2.531, 8.102], [9.202, 8.98, 5.888]]}}, "run_times": ["melt and quench on the learned potential PET-MAD-S 1.6 (with VASP's single points, to correct its pressure), 6 runs (97 to 102 atoms): 3,889 to 7,579 s each on 4 vCPUs (AMD EPYC, Intel Xeon).", "r²SCAN+rVV10 relaxation in VASP, 6 runs (97 to 102 atoms): 252 to 654 s each on 16 vCPUs (AMD EPYC, Intel Xeon).", "r²SCAN response to a field in VASP, 4 runs (97 to 102 atoms): 1,072 to 1,877 s each on 16 vCPUs (AMD EPYC, Intel Xeon).", "r²SCAN+rVV10 force constants in VASP, 4 runs (97 to 102 atoms): 568 to 700 s each on 16 vCPUs (AMD EPYC, Intel Xeon).", "r²SCAN+rVV10 elastic constants in VASP, 6 runs (97 to 102 atoms): 718 to 1,230 s each on 16 vCPUs (AMD EPYC, Intel Xeon).", "HSE06 levels in VASP, 4 runs (97 to 102 atoms): 240 to 299 s each on 16 vCPUs (AMD EPYC).", "r²SCAN optical spectrum in VASP, 4 runs (97 to 102 atoms): 799 to 1,360 s each on 16 vCPUs (AMD EPYC)."]}